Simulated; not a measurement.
{"material": "amorphous Sb₃₂Ge₅Se₆₃", "nominal_atomic_percent": {"Ge": 5.0, "Sb": 32.0, "Se": 63.0}, "how_its_cells_were_made": "A learned potential (a NEP) cooled 6 melts of about 100 atoms (starting temperature 1200 K) at 0.7 K/ps, under 0.3 GPa, and another, PET-MAD, annealed them. VASP, in r²SCAN+rVV10 without spin, then relaxed each glass's atoms and volume at 0 K. The melts were cooled under a load, which was chosen to bring six trial glasses near their measured densities. So fast a quench leaves more disorder than a real glass has, and the composition may really crystallise or unmix.", "cell": "Number 4 of 6. One cell's values scatter about the glass's.", "atoms_in_the_cell": {"Ge": 5, "Sb": 32, "Se": 63}, "structure": {"method": "A learned potential's quench, last relaxed in r²SCAN+rVV10 by our DFT code.", "cubic_cell_side_angstrom": 14.422, "positions_angstrom": {"Ge": [[11.66, 7.76, 9.01], [1.89, 11.66, 10.84], [5.19, 7.5, 6.61], [8.06, 13.14, 6.4], [1.93, 6.11, 5.66]], "Sb": [[7.73, 2.53, 9.92], [8.23, 8.99, 7.86], [7.82, 4.59, 0.74], [2.12, 3.1, 1.23], [13.0, 12.31, 13.55], [1.54, 12.59, 4.21], [13.22, 3.55, 13.88], [3.43, 8.0, 3.08], [10.78, 3.97, 3.08], [8.42, 1.1, 3.41], [11.66, 8.89, 12.39], [1.12, 2.95, 7.38], [11.5, 12.29, 3.31], [8.31, 11.1, 0.93], [4.38, 1.36, 10.03], [4.79, 4.86, 12.21], [9.33, 7.83, 2.84], [8.83, 1.03, 13.5], [12.81, 1.32, 10.76], [12.3, 8.87, 5.46], [5.02, 11.48, 13.05], [10.12, 4.26, 7.12], [5.03, 11.57, 2.97], [6.58, 7.87, 14.07], [1.92, 0.59, 12.9], [11.34, 0.12, 6.84], [2.85, 1.8, 4.3], [3.83, 8.46, 11.1], [9.57, 12.49, 11.21], [4.92, 10.95, 7.85], [14.27, 6.53, 2.0], [2.04, 13.73, 7.93]], "Se": [[11.86, 0.31, 4.29], [10.39, 12.63, 13.76], [3.6, 2.61, 6.63], [4.04, 9.14, 13.84], [13.14, 0.77, 13.33], [3.89, 13.82, 4.48], [5.45, 12.85, 0.78], [13.92, 9.6, 13.84], [7.93, 12.95, 3.97], [1.98, 6.18, 8.03], [9.01, 6.78, 14.35], [7.13, 1.28, 1.11], [2.56, 10.8, 2.44], [2.22, 0.49, 1.04], [6.44, 6.79, 11.63], [9.81, 9.33, 4.99], [0.31, 0.64, 6.38], [1.47, 3.44, 13.17], [11.55, 6.44, 3.2], [1.93, 11.45, 6.5], [11.93, 6.15, 7.27], [13.45, 12.84, 1.67], [10.28, 0.53, 10.47], [3.98, 12.46, 10.06], [12.32, 10.98, 11.03], [7.68, 10.14, 12.96], [9.55, 8.09, 9.99], [12.1, 2.62, 7.44], [7.37, 13.76, 12.08], [6.7, 10.16, 9.59], [8.84, 1.0, 6.71], [2.65, 6.24, 11.58], [12.4, 3.79, 11.37], [12.97, 7.19, 10.88], [9.32, 4.51, 9.56], [5.3, 3.91, 9.71], [10.44, 9.66, 1.3], [4.29, 5.91, 4.99], [13.42, 6.14, 14.0], [2.37, 6.59, 1.19], [13.86, 9.17, 1.72], [0.23, 12.8, 9.59], [6.44, 2.04, 4.86], [13.17, 11.34, 5.04], [5.91, 13.33, 7.36], [12.46, 9.7, 7.93], [0.61, 4.35, 4.94], [5.47, 5.82, 0.97], [4.48, 1.21, 12.61], [7.77, 3.19, 12.4], [1.86, 1.81, 9.9], [14.05, 3.25, 2.0], [5.93, 9.53, 5.62], [8.27, 4.67, 3.31], [1.37, 9.38, 10.7], [9.66, 11.84, 7.4], [6.97, 6.53, 7.74], [10.62, 3.5, 0.51], [1.37, 8.2, 4.69], [6.61, 9.37, 2.14], [4.96, 2.82, 3.19], [3.31, 8.15, 8.04], [2.11, 12.19, 13.17]]}}, "density": {"method": "The volume that VASP's r²SCAN+rVV10 gave after the learned potential's quench.", "known_error": "It was about 4% under the measured density in 32 chalcogenide glasses and films.", "g_per_cm3": 5.11}, "thermal_conductivity": {"method": "Calculated by the harmonic theory of Allen and Feldman, in r²SCAN+rVV10 without spin, by our plane-wave PAW DFT code. That relaxed the cell's atoms again at its volume, to 0.003 eV/Å, and found its force constants by perturbation theory, at 300 eV and Γ. They were interpolated to 4×4×4 wavevectors. The long-ranged forces of the Born charges are left out in this cell, where the filled and empty levels at that k-point, which may be a defect's, lie within 0.5 eV, and the levels there are smeared by 0.05 eV. A mode's diffusivity sums its couplings to the others by the heat flux, and we gave that sum's delta function a Gaussian's standard deviation of 0.34 meV, which is four spacings of the lower half of the modes. The modes have Bose–Einstein statistics, and the structure is frozen at every temperature. Anharmonicity, the long free paths of sound waves, any electrons' heat and a film's interfaces are left out.", "known_error": "It usually reads low, and it failed its check on changes. For about 35 chalcogenide glasses and films at room temperature, it gave a median of about 0.75 of the measured value, and 0.6 to 1.15 for eight in ten. Most bulk selenides read about 0.7, as did Ge₂Sb₂Te₅, the best-measured film, while one laboratory's films and two Te-rich glasses mostly read high. It followed the changes among bulk Ge–Ga–Se glasses, but among like tellurides it did worse than assuming none. Other temperatures are unchecked, and many such glasses soften or crystallise below 600 K.", "cautions": ["Some of these results are doubtful; see the notes after them."], "at_300_k_w_per_m_k": 0.175, "along_x_y_and_z_at_300_k_w_per_m_k": [0.163, 0.202, 0.159], "by_temperature_w_per_m_k": {"100 K": 0.158, "150 K": 0.167, "200 K": 0.171, "250 K": 0.173, "300 K": 0.175, "400 K": 0.176, "500 K": 0.176, "600 K": 0.176}, "notes_on_the_results": {"cautions": ["In this cell, some interpolated modes away from Γ are imaginary, and are left out."]}}, "run_times": ["r²SCAN+rVV10 relaxation, perturbation theory and Allen–Feldman sums in our DFT code (100 atoms): 1,122 s on 16 vCPUs (AMD EPYC)."]}